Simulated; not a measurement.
{"material": "GaN with Gd on 33.3% of the cation sites, as a (0001) film at -3% biaxial strain", "series": ["GaN with 16 X on cation sites, in a cell of 48 formula units, as a film at -3% strain: the element X changes", "GaN with n Gd on cation sites, in a cell of 48 formula units, as a film at -3% strain: the number n changes", "GaN with 16 Gd on cation sites, in a cell of 48 formula units, as a film: the strain changes"], "method": "Plane-wave PAW DFT in our DFT code, with static nuclei, in a neutral periodic cell of 48 formula units, Ga32Gd16N48. Structures were searched with the learned potential PET-MAD, which also proposed the steps, and relaxed on r²SCAN+rVV10's forces at the k-point (¼, ¼, ¼). Values in r²SCAN, PBEsol and LDA are each relaxed again in that functional, on its own lattice, and HSE06's are single points on the r²SCAN+rVV10 structures. Energies, gaps and charges are taken on four k-points that include Γ, after a search for lower electronic states, which also tries spin in the main method, and in the others if the gap is narrow. A gap is between the last filled and the first empty level there, a defect's included. The smooth cutoff is centred at 570 eV, or 510 eV in HSE06. The film is a bulk cell with no surfaces, whose plane is held at this strain from the same composition's stress-free wurtzite phase (positive is tensile). Its height is free. The cations are in one fixed quasi-random arrangement. The 4f shell of Gd is held in the core. Coordinations are Hoppe's effective ones, with their weighted bond lengths. The dopants' and vacancies' sites aren't searched again in the reversed state, so it can differ in energy. Uniform reversal is a climbing elastic band on which the columns of atoms along c are held in step. The atoms are otherwise free. A barrier is its top over the starting state. That top wasn't tested for a second unstable direction, so a lower way may lie beside it. The polarisation is half the charge that a reversal moves along c, by Berry phases. Those phases, and the images' and the reversed state's energies, are at (¼, ¼, ¼). The steepest slope is the field along c at which the band's own path would run downhill throughout. Nothing is relaxed in a field, so it only estimates the intrinsic coercive field. Real films switch by nuclei and moving walls, at lower fields. The free path holds no atoms, and its barrier depends on the cell's size. It was searched with PET-MAD, on which its way between the saddles rests. The other methods have only the saddle that is highest in the main one.", "known_errors": ["The checks against measurements give mean differences, for r²SCAN+rVV10 unless another method is named. Our marks were set beforehand. A value's is in brackets, and changes between compositions or stresses have to be within 50% of their size, with 80% going the right way.", "The polarisation, against the remanent one of AlScN, AlBN, AlYN, AlGdN, GaScN and ZnMgO films: 7% off on 15 values (mark 10%); the changes are 37% off; 6 of 6 go the right way. This met our marks.", "The steepest slope of a uniform reversal's energy against its polarisation, in stress-free cells, against alloy films' coercive fields: 4.0 times as large on 9 values (mark 50%). This missed our marks. In clamped AlScN it's 6 times. Films switch by nuclei and moving walls.", "That slope's relative changes, against those of coercive fields: the changes are 39% off; 12 of 14 go the right way. This met our marks.", "Barriers have no measured values. Other dopants weren't checked, nor the effects of vacancies.", "VASP's r²SCAN+rVV10 differs by 1% on 6 barriers (of 228 meV per formula unit on average).", "In undoped crystals, on 24 barriers (of 409 meV per formula unit on average), the differences from the RPA are 3% for r²SCAN+rVV10, 4% for r²SCAN, 8% for PBEsol, 4% for LDA and 2% for HSE06.", "The free path is searched twice, the second time harder, and the lower sound one is kept. ", "Our DFT code warns that the Berry phases' mesh is coarse, but 2×2×4 k-points changed 7 polarisations by 0.2% at most.", "Another quasi-random arrangement of the dopants changed 12 uniform barriers by 4% on average, and 19 meV per formula unit at most."], "doubts": ["Some of these results are doubtful; see the notes after them."], "starting_state": {"r²SCAN+rVV10": {"a_A": 3.302, "c_A": 5.518, "c_over_a": 1.671, "mean_u": 0.3738, "least_and_most_buckling_of_a_column_A": [0.42, 0.88], "volume_per_cation_site_A3": 26.06, "by_element": {"Ga": {"coordination": 4.0, "bond_A": 1.955, "bader_charge_e": 1.62}, "Gd": {"coordination": 4.0, "bond_A": 2.246, "bader_charge_e": 1.86}, "N": {"coordination": 3.5, "bond_A": 2.001, "bader_charge_e": -1.7}}, "mean_stress_in_the_plane_GPa": -6.9}, "gap_eV": {"r²SCAN+rVV10": 2.15, "HSE06": 2.94}}, "uniform_reversal": {"by the layered hexagonal structure": {"motion": "Each buckled layer flattens, and buckles the other way.", "barrier_meV_per_formula_unit": {"r²SCAN+rVV10": 431.3, "r²SCAN": 411.8, "PBEsol": 406.6, "LDA": 430.7, "HSE06": 418.6}, "polarisation_uC_per_cm2": {"r²SCAN+rVV10": 122.5, "r²SCAN": 121.6, "PBEsol": 122.2, "LDA": 124.8}, "reversed_state's_energy_meV_per_formula_unit": {"r²SCAN+rVV10": 5.4, "r²SCAN": 5.7, "PBEsol": 4.6, "LDA": 4.7}, "no_field": "In r²SCAN+rVV10, r²SCAN, PBEsol and LDA the band takes another way, or is too irregular for one.", "r²SCAN+rVV10": {"anions'_mean_travel_against_the_cations_A": 1.386, "effective_charge_of_an_anion_over_that_travel_e": -2.88, "images": {"charge_switched_uC_per_cm2": [0.0, 0.3, 1.0, 3.0, 9.5, 22.8, 38.6, 53.9, 68.3, 83.6, 96.5, 105.0, 112.6, 126.4, 131.3, 144.8, 157.5, 169.6, 182.7, 198.0, 215.0, 230.8, 240.6, 244.0, 244.8, 245.0, 245.0], "energy_meV_per_formula_unit": [0.0, 2.7, 11.5, 32.7, 79.4, 162.6, 252.7, 324.8, 372.4, 397.0, 406.1, 412.3, 419.5, 427.4, 428.2, 431.6, 426.0, 407.5, 371.3, 306.6, 210.5, 109.8, 47.6, 22.1, 12.5, 8.0, 5.4], "largest_force_left_eV_per_A": 0.08}}, "top": {"r²SCAN+rVV10": {"a_A": 3.302, "c_A": 5.852, "c_over_a": 1.772, "mean_u": 0.5262, "least_and_most_buckling_of_a_column_A": [-0.22, -0.08], "volume_per_cation_site_A3": 27.63, "by_element": {"Ga": {"coordination": 3.2, "bond_A": 1.879, "bader_charge_e": 1.57}, "Gd": {"coordination": 4.0, "bond_A": 2.252, "bader_charge_e": 1.9}, "N": {"coordination": 2.7, "bond_A": 1.923, "bader_charge_e": -1.68}}, "mean_stress_in_the_plane_GPa": -11.2}, "gap_eV": {"r²SCAN+rVV10": 1.17, "HSE06": 1.88}}}}, "lowest_free_path_found": {"search": "PET-MAD relaxed 10 paths, towards 1 reversed state. The one that was kept, by its r²SCAN+rVV10 top, began as the route by the layered hexagonal structure, taken by single columns. It has 20 high summits in PET-MAD, of which r²SCAN+rVV10 refined 3.", "barrier_meV_per_formula_unit": {"r²SCAN+rVV10": 49.6, "r²SCAN": 39.3, "PBEsol": 45.6, "LDA": 53.2, "HSE06": 30.6}, "r²SCAN+rVV10": {"barrier_eV_per_cell": 2.38, "barrier_over_the_lowest_uniform_one": 0.12, "columns_at_the_top": {"under a fifth of the way": 12, "on their way": 1, "over four fifths of the way": 11}}, "top": {"r²SCAN+rVV10": {"a_A": 3.302, "c_A": 5.729, "c_over_a": 1.735, "mean_u": 0.4888, "least_and_most_buckling_of_a_column_A": [-0.96, 0.95], "volume_per_cation_site_A3": 27.05, "by_element": {"Ga": {"coordination": 3.9, "bond_A": 1.947, "bader_charge_e": 1.62}, "Gd": {"coordination": 4.0, "bond_A": 2.254, "bader_charge_e": 1.89}, "N": {"coordination": 3.4, "bond_A": 1.995, "bader_charge_e": -1.71}}, "mean_stress_in_the_plane_GPa": -5.9}, "gap_eV": {"r²SCAN+rVV10": 2.09, "HSE06": 2.88}}}, "changes": {"from": "GaN with Gd on 33.3% of the cation sites, as a (0001) film at 0% biaxial strain", "the barrier to uniform reversal by the layered hexagonal structure, in meV per formula unit": {"r²SCAN+rVV10": 77.9, "r²SCAN": 67.9, "PBEsol": 76.2, "LDA": 81.3, "HSE06": 66.1, "methods_agree_on_the_sign": "yes"}, "the barrier on the lowest free path found, in meV per formula unit": {"r²SCAN+rVV10": -0.1, "r²SCAN": -4.7, "PBEsol": -2.2, "LDA": 0.1, "HSE06": -8.2, "methods_agree_on_the_sign": "too close to tell"}, "the polarisation that reverses by the layered hexagonal structure, in μC/cm²": {"r²SCAN+rVV10": 14.8, "r²SCAN": 14.3, "PBEsol": 14.7, "LDA": 15.3, "methods_agree_on_the_sign": "yes"}}, "r²SCAN+rVV10_structure_at_the_top_by_the_layered_hexagonal_structure": {"cell_A": [[9.906, 0.0, 0.0], [0.0, 11.439, 0.0], [0.0, 0.0, 11.704]], "fractional_positions": {"Ga": "0.9705 0.0357 0.9551; 0.1604 0.2547 0.9629; 0.0074 0.1535 0.2716; 0.9864 0.9995 0.4699; 0.1581 0.2562 0.4921; 0.9779 0.1708 0.6592; 0.1540 0.4122 0.6994; 0.0231 0.6935 0.1765; 0.1614 0.9161 0.2779; 0.9784 0.4950 0.4525; 0.9963 0.6660 0.7208; 0.1647 0.9213 0.6587; 0.3351 0.1665 0.2224; 0.4915 0.4024 0.2221; 0.5260 0.2485 0.4920; 0.3434 0.4973 0.9527; 0.5082 0.7371 0.9610; 0.5107 0.9201 0.2592; 0.5066 0.7460 0.4482; 0.5025 0.9094 0.6626; 0.8174 0.2525 0.9881; 0.6740 0.1523 0.2059; 0.6746 0.9989 0.4864; 0.8220 0.2445 0.4251; 0.6851 0.1615 0.7237; 0.8415 0.4207 0.7089; 0.6743 0.5146 0.9492; 0.8433 0.9328 0.2091; 0.6786 0.5004 0.4688; 0.8277 0.7432 0.4552; 0.6971 0.6759 0.7087; 0.8402 0.9135 0.6776", "Gd": "0.1578 0.4015 0.2342; 0.0128 0.4923 0.9516; 0.1910 0.7947 0.8948; 0.1537 0.7337 0.4805; 0.2877 0.9929 0.0396; 0.4891 0.2618 0.9965; 0.3426 0.0378 0.4401; 0.3206 0.1476 0.7392; 0.5236 0.3951 0.7276; 0.3476 0.6564 0.1856; 0.3488 0.4741 0.4792; 0.3543 0.6643 0.7097; 0.6038 0.0146 0.9056; 0.8235 0.4162 0.2003; 0.8554 0.7872 0.9552; 0.6800 0.6789 0.2082", "N": "0.9951 0.9941 0.2811; 0.1808 0.2110 0.2958; 0.9856 0.1683 0.4807; 0.1351 0.4124 0.4446; 0.0012 0.0062 0.6730; 0.1338 0.2539 0.6906; 0.9911 0.1955 0.9789; 0.2083 0.4044 0.0148; 0.9996 0.5359 0.1932; 0.1800 0.7721 0.2115; 0.9578 0.6427 0.5117; 0.1613 0.9302 0.4673; 0.0026 0.4983 0.7409; 0.1504 0.7553 0.6769; 0.0312 0.6737 0.9227; 0.0877 0.9231 0.0015; 0.3390 0.0018 0.2516; 0.4984 0.2394 0.2108; 0.3473 0.2111 0.5375; 0.5536 0.4023 0.5336; 0.3325 0.9487 0.7433; 0.5302 0.2048 0.7970; 0.3044 0.1574 0.9496; 0.5110 0.4373 0.9348; 0.3444 0.4824 0.2720; 0.4932 0.7631 0.2696; 0.3545 0.6629 0.4895; 0.5110 0.9137 0.4750; 0.3228 0.4729 0.6845; 0.5448 0.7522 0.6710; 0.3504 0.6539 0.9222; 0.4513 0.8860 0.9785; 0.6735 0.9920 0.2368; 0.8421 0.2263 0.2509; 0.6591 0.1545 0.4305; 0.8246 0.4087 0.4354; 0.6702 0.0034 0.6785; 0.8223 0.2606 0.6910; 0.6743 0.1606 0.0281; 0.8122 0.4139 0.9999; 0.6292 0.4955 0.1935; 0.8679 0.7784 0.1873; 0.6706 0.6588 0.4389; 0.8325 0.9018 0.5011; 0.7007 0.5197 0.7536; 0.8458 0.7642 0.7494; 0.6689 0.6711 0.0022; 0.8101 0.9708 0.9167"}}, "notes_on_the_results": {"doubts": ["On the free path HSE06 has only a point at the r²SCAN+rVV10 top, and is much lower there. Its own top may lie elsewhere on that path and be higher."]}, "run_times": ["one route's r²SCAN+rVV10 relaxations and elastic bands in our DFT code, with starts and steps from PET-MAD (96 atoms): 4,792 s on 8 vCPUs (Intel Xeon 6975P-C).", "a search for paths with PET-MAD, and its r²SCAN+rVV10 saddles in our DFT code, 2 runs (96 atoms): 3,178 to 5,776 s each on 16 vCPUs (Intel Xeon 6975P-C, Intel Xeon Platinum 8488C).", "r²SCAN+rVV10 single points in our DFT code, with a search for lower electronic states and Bader charges (96 atoms): 660 s on 8 vCPUs (AMD EPYC 9755).", "the phases, bands and saddle relaxed again in r²SCAN, in our DFT code, with steps from PET-MAD (96 atoms): 2,172 s on 8 vCPUs (AMD EPYC 9755).", "r²SCAN single points in our DFT code, with a search for lower electronic states (96 atoms): 380 s on 8 vCPUs (Intel Xeon 6975P-C).", "the phases, bands and saddle relaxed again in PBEsol, in our DFT code, with steps from PET-MAD (96 atoms): 1,056 s on 8 vCPUs (AMD EPYC 9755).", "PBEsol single points in our DFT code, with a search for lower electronic states (96 atoms): 278 s on 8 vCPUs (AMD EPYC 9755).", "the phases, bands and saddle relaxed again in LDA, in our DFT code, with steps from PET-MAD (96 atoms): 1,250 s on 8 vCPUs (AMD EPYC 9755).", "LDA single points in our DFT code, with a search for lower electronic states (96 atoms): 217 s on 8 vCPUs (AMD EPYC 9755).", "HSE06 single points in our DFT code, with a search for lower electronic states (96 atoms): 77 s on one H100.", "r²SCAN+rVV10 single points in our DFT code, with a search for lower electronic states and Berry phases (96 atoms): 1,425 s on 8 vCPUs (AMD EPYC 9755).", "r²SCAN single points in our DFT code, with a search for lower electronic states and Berry phases (96 atoms): 1,182 s on 8 vCPUs (AMD EPYC 9755).", "PBEsol single points in our DFT code, with a search for lower electronic states and Berry phases (96 atoms): 1,134 s on 8 vCPUs (AMD EPYC 9755).", "LDA single points in our DFT code, with a search for lower electronic states and Berry phases (96 atoms): 816 s on 8 vCPUs (AMD EPYC 9755)."]}